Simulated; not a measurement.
{"formula": "DyAl2Si2", "space_group": "P-3m1", "property": "relaxed structure and formation energy", "method": {"name": "r²SCAN", "program": "our DFT code", "known_error": "On compounds of trivalent lanthanides with 4f in the core in our tests, it missed measured volumes by 1.5% and five formation enthalpies by 0.1 eV per atom on average. Its competing phases and elements may have used one too. Put on one zero, their energies agreed within 0.13 meV per atom in nine of ten, but about one magnetic run in fifty ended in another state."}, "notes": ["A learned potential took the relaxation's first steps, and DFT finished it. No distortion of lower symmetry was looked for, except any that an order of spins or orbitals brings, so the crystal may be unstable against one.", "The hull is built from a list of measured and predicted phases of these elements, in the same method. Most of those were relaxed by a learned potential and then loosely by DFT, which in a few left the potential's cell as it was.", "The states at the Fermi level are averaged over about 0.1 eV.", "The formation energy is relative to hcp Dy (taken without spin, though weak 5d moments would lower it by about 20 meV per atom), fcc Al and diamond Si.", "Our list of phases has no other structure of this formula, so none was compared.", "Dy is calculated as trivalent, with its 4f electrons held in the core, so their moment and levels are left out. Its PAW file is pslibrary's, regenerated with an added f projector that was set by agreement with VASP.", "Holding 4f in the core leaves false steps in formation energy from one lanthanide to the next. The energy above the hull mostly cancels these steps. A frozen 4f shell overstates the lanthanides' contraction. In our r²SCAN tests against measured cells, insulators' volumes were typically 2% too large with Pr or Nd and 1 to 2% too small with Dy to Tm, against 0.5% too large with Y, La or Lu."], "structure": {"cell": {"a": 4.173, "c": 6.592}, "sites": [["Dy", "1a", 0, 0, 0], ["Al", "2d", "1/3", "2/3", 0.3571], ["Si", "2d", "1/3", "2/3", 0.7396]], "relaxed_in": "r²SCAN", "before_relaxation": {"source": "a measured one from the Crystallography Open Database", "space_group": "P-3m1", "cell": {"a": 4.185, "c": 6.569}, "sites": [["Dy", "1a", 0, 0, 0], ["Al", "2d", "1/3", "2/3", 0.3541], ["Si", "2d", "1/3", "2/3", 0.7415]]}}, "values": {"formation_energy_eV_per_atom": -0.419, "energy_above_hull_meV_per_atom": 0, "band_gap_eV": 0.0, "states_at_fermi_level_per_eV_per_atom": 0.3, "unenhanced_sommerfeld_coefficient_mJ_per_K2_per_mol_of_atoms": 0.72, "density_g_per_cm3": 4.55, "volume_Å3_per_atom": 19.88, "magnetic_order_without_4f_moments": "none", "dimensions_of_bonding": 3, "is_polar": false, "nearest_neighbours_Å": {"Al–Si": 2.49, "Dy–Si": 2.96}, "neighbours": {"Dy": "6 Si at 2.96 Å and 6 Al at 3.37 Å", "Al": "4 Si (3 at 2.49 and 1 at 2.52 Å), 3 Al at 3.06 Å and 3 Dy at 3.37 Å", "Si": "4 Al (3 at 2.49 and 1 at 2.52 Å) and 3 Dy at 2.96 Å"}, "shortest_distances_of_other_pairs_Å": {"Si–Si": 3.97}, "lowest_mixture_of_other_formulas": [{"formula": "Dy2Al3Si2", "space_group": "C2/m", "share_of_atoms": 0.7, "formation_energy_eV_per_atom": -0.59, "structure_is_from": "the Materials Project"}, {"formula": "Si", "share_of_atoms": 0.2}, {"formula": "Al", "share_of_atoms": 0.1}], "energy_above_that_mixture_meV_per_atom": -6}, "measured": ["Measured at an unlisted temperature: a = 4.185 Å and c = 6.569 Å (Kranenberg et al., Zeitschrift für anorganische und allgemeine Chemie 625, 1787, 1999; COD 1521450). The relaxed volume is 0.2% smaller. In the measured cell, the relaxed fractional coordinates put every atom within 0.02 Å of its measured place.", "Measured: volume 19.93 Å³/atom (diffraction)."], "notes_on_the_results": {"notes": ["The relaxed crystal is itself among the listed phases, one from the Materials Project, and the Materials Project or the COD lists a sample in its space group.", "No lower state came from starting with parallel or opposed spins."]}, "run_times": {"relaxation_and_ground_state": ["Our DFT code, r²SCAN single point, 8 runs: from 5 s (5 atoms, 450 k-points, light settings) to 10 s (5 atoms, 1,125 k-points) on 4 vCPUs (AMD EPYC), summing to 63 s.", "Our DFT code, r²SCAN single point, 2 runs (10 atoms, 288 k-points, spin-polarised, light settings): 6 to 7 s each on 16 vCPUs (AMD EPYC).", "Our DFT code, r²SCAN relaxation (5 atoms, 450 k-points, 5 steps): 11 s on 4 vCPUs (AMD EPYC).", "Our DFT code, r²SCAN single point with band energies (5 atoms, 450 k-points, bands at 258 k-points): 16 s on 4 vCPUs (AMD EPYC).", "Together these used 9.5 vCPU-minutes."]}}